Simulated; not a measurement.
{"formula": "RaMnBi2", "space_group": "I4/mmm", "property": "relaxed structure and formation energy", "method": {"name": "r²SCAN+rVV10", "program": "dft", "known_error": "On compounds with a large volume per atom in our tests, it missed measured formation enthalpies by 0.06 eV per atom and volumes by 1.7% on average."}, "notes": ["DFT took every step of the relaxation. No distortion of lower symmetry was looked for, except any that an order of spins or orbitals brings, so the crystal may be unstable against one.", "The hull is built from a list of measured and predicted phases of these elements, in the same method. Most of those were relaxed by a learned potential and then loosely by DFT, which in a few left the potential's cell as it was.", "In our tests the cohesive energies of 22 transition metals missed by 0.4 eV per atom on average, and a compound carries its elements' errors in proportion.", "Without spin–orbit coupling, which lowers free atoms of Tl, Pb, Bi and Po, the cohesive energy is too high.", "A label such as Bi1 counts that element's sites, in the structure's order.", "Nearly all the compounds of Ra from which the hull is built are copies of like elements' compounds, so a missing competing phase is likelier than usual.", "Radium has no stable isotope, so this crystal is radioactive.", "r²SCAN+rVV10 can give a metal moments that are too large, or that the real one lacks, and can choose the wrong order."], "caution": "Some of these results are doubtful; see the notes after them.", "values": {"formation_energy_eV_per_atom": -0.593, "energy_above_hull_meV_per_atom": 0, "cohesive_energy_eV_per_atom": 3.15, "band_gap_eV": 0.0, "states_at_fermi_level_per_eV_per_atom": null, "unenhanced_sommerfeld_coefficient_mJ_per_K2_per_mol_of_atoms": null, "density_g_per_cm3": 8.5, "volume_Å3_per_atom": 34.12, "magnetic_order": "antiferromagnetic", "kind_of_order_is_decided_in_this_method": true, "net_moment_μB_per_formula_unit": 0.0, "formation_energy_with_spin_orbit_eV_per_atom": -0.587, "band_gap_with_spin_orbit_eV": 0.0, "states_at_fermi_level_with_spin_orbit_per_eV_per_atom": null, "dimensions_of_bonding": 3, "is_polar": false, "nearest_neighbours_Å": {"Mn–Bi": 2.86, "Bi–Bi": 3.28, "Ra–Bi": 3.72}, "neighbours": {"Ra": "8 Bi (4 at 3.72 and 4 at 3.73 Å) and 4 Mn at 4.14 Å", "Mn": "4 Bi at 2.86 Å, 4 Mn at 3.28 Å and 4 Ra at 4.14 Å", "Bi1": "4 Bi at 3.28 Å and 4 Ra at 3.72 Å", "Bi2": "4 Mn at 2.86 Å and 4 Ra at 3.73 Å"}, "lowest_mixture_of_other_formulas": [{"formula": "RaMn2Bi2", "space_group": "I4/mmm", "share_of_atoms": 0.625, "formation_energy_eV_per_atom": -0.511, "structure_is_by_analogy": true}, {"formula": "RaBi2", "space_group": "P2_1/m", "share_of_atoms": 0.375, "formation_energy_eV_per_atom": -0.722, "structure_is_by_analogy": true}], "energy_above_that_mixture_meV_per_atom": -3}, "structure": {"cell": {"a": 4.643, "c": 25.319}, "sites": [["Ra", "4e", 0, 0, 0.1146], ["Mn", "4d", 0, 0.5, 0.25], ["Bi", "4c", 0, 0.5, 0], ["Bi", "4e", 0, 0, 0.3157]], "relaxed_in": "r²SCAN+rVV10", "before_relaxation": {"source": "a guess, made by putting other elements into another crystal's structure, with its cell estimated from like compounds, by learned potentials and a fit to DFT's volumes", "space_group": "I4/mmm", "cell": {"a": 4.716, "c": 25.951}, "sites": [["Ra", "4e", 0, 0, 0.115], ["Mn", "4d", 0, 0.5, 0.25], ["Bi", "4c", 0, 0.5, 0], ["Bi", "4e", 0, 0, 0.321]]}}, "notes_on_the_results": {"notes": ["The values with spin–orbit coupling rest on a further run, with no atom moved and the spins started along c. All the others leave it out. Its states at the Fermi level have no value with spin–orbit coupling, since the further runs, on their own k-points, don't agree well enough with the ground state.", "The formation energy is relative to bcc Ra, antiferromagnetic δ-Mn (lower in r²SCAN+rVV10 than its usual form) and rhombohedral Bi.", "Another structure of this formula, one built by analogy in space group P4/nmm, lies 4 meV per atom above the crystal, which counts as a tie, and has nearly the same volume.", "The relaxed crystal is itself among the listed phases, one built by analogy with a form of BaMnBi₂.", "It has no gap, as the valence and conduction bands overlap, by at least 0.15 eV.", "With spin–orbit coupling it has no gap, as the valence and conduction bands overlap by at least 0.15 eV. Without it there is none, as they overlap by at least 0.15 eV. The two overlaps come from different k-points, so a change in them needn't all be the coupling's.", "Its bands, in r²SCAN+rVV10, touch or overlap only slightly, and that functional can close a real gap.", "No value is given for the states at the Fermi level or the Sommerfeld coefficient, since the k-mesh may be too coarse for them."]}, "run_times": {"relaxation_and_ground_state": ["r²SCAN+rVV10 single point, 4 runs (8 atoms, spin-polarised): from 46 s (128 k-points, light settings) to 68 s (49 k-points) on 4 vCPUs (Intel Xeon), summing to 4.0 min.", "r²SCAN+rVV10 single point, 7 runs (spin-polarised): from 19 s (16 atoms, 64 k-points, light settings) to 59 s (8 atoms, 324 k-points) on 16 vCPUs (Intel Xeon), summing to 3.6 min.", "r²SCAN+rVV10 relaxation, 2 runs (8 atoms, 128 k-points, spin-polarised): 2.4 min (6 steps) and 3.1 min (8 steps) on 16 vCPUs (Intel Xeon).", "r²SCAN+rVV10 single point with band energies, 5 runs (8 atoms, 324 k-points, spin-polarised): from 76 s (bands at 69 k-points) to 3.8 min (bands at 297 k-points) on 16 vCPUs (Intel Xeon), summing to 9.5 min.", "r²SCAN+rVV10 single point with density of states (8 atoms, 147 k-points, 1,176-point k-mesh for the density of states, spin-polarised): 85 s on 16 vCPUs (Intel Xeon).", "r²SCAN+rVV10+SOC single point with density of states (8 atoms, 147 k-points, 1,176-point k-mesh for the density of states): 3.3 min on 16 vCPUs (Intel Xeon).", "r²SCAN+rVV10+SOC single point with band energies, 2 runs (8 atoms, 147 k-points): 2.8 min (bands at 11 k-points) and 30 min (with a search for the band edges over many further k-points) on 16 vCPUs (Intel Xeon).", "Together these used 15 vCPU-hours."]}}